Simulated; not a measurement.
{"title": "The residual resistivity of TiSi2 (C54) with B on sites of Si, 6.2 for each 100 of all its sites, which is 9% of its Si sites", "composition, at.%": {"Ti": 33.3, "Si": 60.5, "B": 6.2}, "the perfect crystal": "TiSi2 (C54), Fddd (70)", "series": ["The residual resistivity of TiSi2 (C54) with B on sites of Si", "The residual resistivity of TiSi2 (C54) with defects, about 6 for each 100 of all the crystal's sites", "The residual resistivity of silicides with B on sites of Si, about 6 for each 100 of all the crystal's sites"], "method": "The Kubo–Greenwood formula, summed by our own script on the levels and velocities of plane-wave PAW DFT in VASP 6.6.1, in r²SCAN, PBEsol and LDA, all on structures that PBEsol relaxed at 520 eV on 2×2×2 k-points. Each method has one self-consistent run on each cell, on 8 other inequivalent k-points, at 400 eV, with a Gaussian smearing of 0.1 eV and the PBE PAW datasets B, Si and Ti_pv. The runs have no spin, and no moments were tried. A periodic cell conducts perfectly by itself, so each one's conductivity, as a mean over directions, was summed with an added scattering rate η of 0.1 to 0.5 eV (a Lorentzian's half width), and fitted to 1/(ρ + aη) + cη. The result is the cells' mean ρ, and the extrapolation is our own. The atoms are at rest, so it leaves out phonons, as well as grain boundaries, surfaces, spin–orbit coupling and localisation beyond the cell.", "structures found by": "Three supercells of different shapes each had 70 Ti and 140 Si sites. In each, 13 random Si atoms were replaced by B. Each cell was shaken and relaxed on the learned potential PET-MAD, and PBEsol then relaxed its atoms and its cell. The disorder is frozen in, and wasn't annealed. We didn't calculate whether the crystal would hold so much, or would hold it in this form, so a real film may instead have other defects, clusters or a second phase.", "our tests": "We compared about 680 of our results with about 3 defects for each 100 sites, in PBEsol, with the dilute limit by another method and program, which they needn't match exactly. In hosts with ample carriers, about 530 defects with no spin gave a median of 0.99 times that limit, with four fifths between 0.78 and 1.22 times, and all between 0.3 and 2.5. Another 70 weak scatterers, whose limit is under 5 µΩ·cm, gave 0.8 to 2.3 times, and 34 that were run with spin 0.2 to 1.9. In semimetals and other hosts with few carriers, 46 gave 0.1 to 3.3 times. That leaves out the cases that we call unresolved and ten whose guests lay in another place, and no larger amount was compared. The functionals share these errors, so their spread is no bound on them.", "lab check": "This method narrowly passed its lab check on crystals. r²SCAN (or PBEsol, for three with moments) was off by a factor of 1.32 on average, where our limit for passing is 1.35, against the measured residual resistivities of 21 crystals with 2 to 26% of vacancies or solutes. It gave 0.6 to 1.3 times the measured value, but 3.5 times for one nitride whose perfect crystal is unstable. It put in the right order all ten pairs that differ only in amount, and whose measured values differ by over 20%. None had interstitials or exchanged atoms, and none was of NiAl, TiN, Ru, Mo, Rh or Ir.", "results": {"r²SCAN": {"the residual resistivity, in µΩ·cm": 19.0, "the same from each cell alone, µΩ·cm": [16.1, 20.4, 20.4], "the same from η of 0.2 to 0.6 eV, µΩ·cm": 21.6, "the same for the perfect crystal, which should give zero, µΩ·cm": 1.1, "states at the Fermi level, per eV and atom": 0.39, "the perfect crystal's states there": 0.36}, "PBEsol": {"the residual resistivity, in µΩ·cm": 19.1, "the same from each cell alone, µΩ·cm": [16.3, 20.6, 20.4], "the same from η of 0.2 to 0.6 eV, µΩ·cm": 22.0, "the same for the perfect crystal, which should give zero, µΩ·cm": 1.4, "states at the Fermi level, per eV and atom": 0.42, "the perfect crystal's states there": 0.39}, "LDA": {"the residual resistivity, in µΩ·cm": 19.3, "the same from each cell alone, µΩ·cm": [16.5, 20.9, 20.6], "the same from η of 0.2 to 0.6 eV, µΩ·cm": 22.3, "the same for the perfect crystal, which should give zero, µΩ·cm": 1.4, "states at the Fermi level, per eV and atom": 0.42, "the perfect crystal's states there": 0.4}}, "the methods' range, as % of their mean": 2, "the resistivity over the number of defects for each 100 of all the sites, µΩ·cm": {"r²SCAN": 3.1, "PBEsol": 3.1, "LDA": 3.1}, "each element's rough share of the states at the Fermi level within the atoms' spheres, in r²SCAN, %": {"Ti": 82, "Si": 16, "B": 2}, "the relaxed cells, in PBEsol": {"density, g/cm³": 4.14, "the perfect crystal's density, g/cm³": 4.18, "swelling over the perfect crystal with as many sites, % by volume (unsure by 0.5 points or more)": -2.2, "the largest principal strain of any cell against the perfect crystal, at equal volumes, % (unsure by up to 2 points)": 0.4, "rms move of the atoms from their sites, Å": 0.15, "shortest and typical distance from an atom of the first element to the nearest of the second, Å": {"B–B": [1.71, 3.45], "B–Ti": [2.35, 2.43], "B–Si": [1.97, 2.3], "Ti–Ti": [2.92, 3.1], "Ti–Si": [2.4, 2.5], "Si–Si": [2.38, 2.5]}}, "the first cell": {"vectors, Å": [[-4.731, -12.162, 4.205], [4.73, 4.057, 12.622], [-11.841, 8.116, 4.213]], "atoms, Å": [["B", -3.58, -8.78, 6.34], ["B", -3.59, -0.71, 6.35], ["B", -0.03, 1.33, 8.39], ["B", -5.94, 3.43, 6.33], ["B", -6.98, -1.32, 12.62], ["B", -4.74, -1.4, 16.82], ["B", -7.08, 5.41, 8.43], ["B", -10.7, -3.5, 10.53], ["B", -9.4, 0.04, 9.88], ["B", -8.03, 0.69, 10.67], ["B", -5.92, 7.41, 10.53], ["B", -4.77, 1.39, 16.84], ["B", -13.14, -0.64, 14.76], ["Si", -15.37, -3.26, 10.53], ["Si", -14.22, -2.77, 12.64], ["Si", -2.38, -5.39, 8.43], ["Si", -3.56, -3.23, 6.32], ["Si", -2.36, -2.73, 8.43], ["Si", -2.34, 2.69, 8.38], ["Si", -1.11, 0.71, 6.42], ["Si", -1.18, 3.34, 6.27], ["Si", -4.76, -5.4, 12.63], ["Si", -3.51, -7.48, 10.55], ["Si", -3.57, -4.76, 10.53], ["Si", -2.39, -6.78, 12.64], ["Si", -2.41, -1.31, 12.66], ["Si", -1.19, -3.38, 10.53], ["Si", -1.23, -0.72, 10.52], ["Si", 0.0, -2.73, 12.62], ["Si", -0.02, 2.74, 12.62], ["Si", 1.07, 0.74, 10.36], ["Si", 1.19, 3.34, 10.51], ["Si", 2.33, 1.32, 12.59], ["Si", -2.39, -5.36, 16.85], ["Si", -1.17, -7.42, 14.71], ["Si", -1.18, -4.74, 14.75], ["Si", -4.74, -10.85, 4.2], ["Si", -4.73, -5.4, 4.22], ["Si", 1.19, -3.36, 14.74], ["Si", 1.18, -0.69, 14.72], ["Si", -2.34, -6.78, 4.2], ["Si", -2.47, -1.26, 4.36], ["Si", -1.2, -3.34, 2.1], ["Si", -1.2, -0.71, 2.13], ["Si", -11.85, 5.41, 8.42], ["Si", -4.64, -9.4, 8.3], ["Si", -5.93, 0.74, 6.38], ["Si", -4.76, 1.35, 8.45], ["Si", -4.91, 6.76, 8.6], ["Si", -3.62, 4.7, 6.29], ["Si", -8.42, -4.69, 10.61], ["Si", -2.43, 5.41, 8.41], ["Si", -5.95, -3.36, 10.49], ["Si", -6.01, -0.71, 10.69], ["Si", -4.81, -2.68, 12.61], ["Si", -4.76, 2.71, 12.61], ["Si", -3.59, 0.69, 10.54], ["Si", -3.58, 3.36, 10.49], ["Si", -2.39, 1.34, 12.63], ["Si", -2.38, 6.78, 12.64], ["Si", -1.2, 4.75, 10.51], ["Si", -5.94, -4.72, 14.74], ["Si", -0.02, 5.39, 12.64], ["Si", -3.58, -3.35, 14.71], ["Si", -3.67, -0.74, 14.89], ["Si", -2.41, -2.7, 16.81], ["Si", -7.16, -1.37, 4.25], ["Si", -1.21, 0.68, 14.73], ["Si", -1.2, 3.36, 14.77], ["Si", -4.76, -2.73, 4.21], ["Si", -4.85, 2.76, 4.38], ["Si", -3.57, 0.71, 2.14], ["Si", -8.32, -8.81, 6.35], ["Si", -2.35, 1.35, 4.23], ["Si", -7.16, -5.36, 8.43], ["Si", -5.9, -7.43, 6.33], ["Si", -5.93, -4.74, 6.32], ["Si", -4.74, -6.77, 8.44], ["Si", -4.68, -1.27, 8.31], ["Si", -8.12, 4.77, 6.49], ["Si", -12.93, -4.68, 10.48], ["Si", -12.09, -1.31, 12.98], ["Si", -9.63, -2.73, 12.44], ["Si", -9.46, 2.72, 12.59], ["Si", -8.27, 3.25, 10.48], ["Si", -7.16, 1.12, 12.57], ["Si", -7.02, 6.82, 12.45], ["Si", -6.0, 4.89, 10.38], ["Si", -4.76, 5.34, 12.6], ["Si", -9.45, -1.33, 16.78], ["Si", -8.34, -3.38, 14.69], ["Si", -8.2, -0.76, 14.48], ["Si", -7.08, -2.71, 16.83], ["Si", -7.08, 2.68, 16.81], ["Si", -5.83, 0.76, 14.88], ["Si", -5.95, 3.37, 14.7], ["Si", -9.48, 2.72, 4.21], ["Si", -3.58, 4.76, 14.73], ["Si", -3.56, 7.43, 14.73], ["Si", -7.11, 1.29, 4.23], ["Si", -11.8, -5.38, 8.39], ["Si", -10.68, -7.41, 6.35], ["Si", -10.55, -4.78, 6.17], ["Si", -9.47, -6.75, 8.42], ["Si", -9.46, -1.4, 8.39], ["Si", -8.38, -3.31, 6.2], ["Si", -8.28, -0.66, 6.36], ["Si", -7.13, -2.71, 8.4], ["Si", -7.02, 2.9, 8.29], ["Si", -13.07, 0.66, 10.52], ["Si", -1.21, -4.75, 6.33], ["Si", -11.85, 1.32, 12.59], ["Si", 0.0, -1.19, 8.4], ["Si", -10.67, 4.75, 10.52], ["Si", -10.63, 7.38, 10.49], ["Si", -9.46, 5.4, 12.59], ["Si", 2.44, 2.73, 8.28], ["Si", -8.25, 8.81, 10.53], ["Si", -7.1, 9.44, 12.63], ["Si", 0.0, -5.41, 12.62], ["Si", -10.66, 0.6, 14.64], ["Si", -10.65, 3.32, 14.72], ["Si", -9.48, 1.3, 16.82], ["Si", -9.48, 6.79, 16.8], ["Si", -8.29, 4.75, 14.7], ["Si", -8.29, 7.41, 14.68], ["Si", -7.11, 5.37, 16.82], ["Si", -7.12, 10.84, 16.82], ["Si", -5.91, 8.83, 14.73], ["Si", -10.65, -0.68, 18.9], ["Si", -9.43, 5.37, 4.25], ["Si", -14.28, -1.31, 8.61], ["Si", -8.25, 0.72, 18.96], ["Si", -13.0, -0.72, 6.38], ["Si", -11.72, -2.74, 8.59], ["Si", -11.86, 2.74, 8.43], ["Si", -10.66, 0.69, 6.32], ["Si", -10.65, 3.38, 6.32], ["Si", -9.47, 1.44, 8.36], ["Si", -9.4, 6.76, 8.36], ["Ti", -1.18, -6.16, 10.51], ["Ti", -2.39, -8.13, 8.42], ["Ti", -1.18, 2.01, 10.47], ["Ti", -2.41, -0.01, 8.38], ["Ti", -3.56, -6.07, 14.74], ["Ti", -0.01, 4.0, 8.41], ["Ti", -1.19, -2.03, 14.73], ["Ti", -2.38, -4.05, 12.63], ["Ti", -3.55, -2.02, 2.12], ["Ti", -0.01, 0.01, 12.6], ["Ti", -5.91, -10.13, 6.31], ["Ti", 2.35, 4.06, 12.63], ["Ti", -3.55, -6.13, 6.32], ["Ti", -4.7, -8.13, 4.28], ["Ti", -1.19, -2.01, 6.34], ["Ti", -2.37, -4.04, 4.22], ["Ti", 1.15, 1.99, 6.33], ["Ti", -0.01, 0.01, 4.22], ["Ti", -3.57, 6.09, 10.54], ["Ti", -4.78, 4.06, 8.35], ["Ti", -5.93, -1.99, 14.74], ["Ti", -7.12, -3.99, 12.62], ["Ti", -3.59, 2.01, 14.79], ["Ti", -4.76, -0.01, 12.7], ["Ti", -1.2, 6.09, 14.77], ["Ti", -2.38, 4.05, 12.62], ["Ti", -8.32, -6.06, 6.25], ["Ti", -4.75, -4.02, 16.85], ["Ti", -5.92, -2.01, 6.31], ["Ti", -7.14, -4.06, 4.22], ["Ti", -3.56, 1.96, 6.34], ["Ti", -4.73, -0.01, 4.31], ["Ti", -5.94, -6.08, 10.53], ["Ti", -7.11, -8.09, 8.42], ["Ti", -3.59, -2.02, 10.51], ["Ti", -4.74, -4.04, 8.42], ["Ti", -10.63, -2.12, 14.73], ["Ti", -11.81, -4.07, 12.63], ["Ti", -8.29, 2.0, 14.69], ["Ti", -9.51, -0.04, 12.39], ["Ti", -5.94, 6.1, 14.69], ["Ti", -7.11, 4.05, 12.57], ["Ti", -8.29, -2.0, 18.93], ["Ti", -4.76, 8.09, 12.57], ["Ti", -10.63, -2.04, 6.27], ["Ti", -7.11, -0.02, 16.8], ["Ti", -8.27, 2.06, 6.3], ["Ti", -4.75, 4.02, 16.84], ["Ti", -5.93, 6.06, 6.39], ["Ti", -7.09, 4.03, 4.3], ["Ti", -8.28, -1.95, 10.56], ["Ti", -9.5, -4.03, 8.45], ["Ti", -5.97, 2.01, 10.51], ["Ti", -7.16, 0.06, 8.54], ["Ti", 1.17, -2.03, 10.49], ["Ti", 0.0, -4.04, 8.42], ["Ti", -8.31, 10.14, 14.7], ["Ti", -9.49, 8.14, 12.59], ["Ti", -10.63, 2.04, 18.97], ["Ti", -11.87, -0.01, 16.75], ["Ti", -13.02, 2.04, 6.3], ["Ti", -9.47, 4.04, 16.84], ["Ti", -10.65, 6.1, 6.31], ["Ti", -7.11, 8.11, 16.82], ["Ti", -12.94, -1.98, 10.62], ["Ti", -14.2, -4.04, 8.42], ["Ti", -10.66, 1.98, 10.51], ["Ti", -11.75, -0.02, 8.51], ["Ti", -8.26, 6.06, 10.43], ["Ti", -9.47, 4.07, 8.44]]}, "run_times": ["relaxations with the learned potential PET-MAD, and not DFT, 4 runs (210 atoms): 32 to 41 s each on 4 vCPUs (Intel Xeon).", "PBEsol relaxation, in VASP, 4 runs (210 atoms): 850 to 2,788 s each on 32 vCPUs (AMD EPYC, Intel Xeon).", "r²SCAN single point with optical matrix elements, in VASP, 6 runs (210 atoms): 1,376 to 6,239 s each on 32 vCPUs (AMD EPYC, Intel Xeon).", "PBEsol single point with optical matrix elements, in VASP, 6 runs (210 atoms): 994 to 2,242 s each on 32 vCPUs (AMD EPYC, Intel Xeon).", "LDA single point with optical matrix elements, in VASP, 6 runs (210 atoms): 929 to 2,246 s each on 32 vCPUs (AMD EPYC, Intel Xeon)."]}